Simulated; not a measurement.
{"step": "HCOOH* + O* → HCOO* + OH*", "covered_by": "O*, 12 in the cell, or 11.8 a nm²", "face": "Ru(0001)", "about": "Part of a network of reactions for the thermal atomic layer deposition of Ru on itself. The slab was cut from the crystal at rev-vdW-DF2's lattice (a = 2.711, c = 4.276 Å), and is 6.4 Å thick, with its lowest 50% of atoms held. In rev-vdW-DF2's tests of this slab with Cl, CO and an adatom, a finer k-mesh than the energies' moved an energy of adsorption by up to 0.01 eV (0.5%), a wider cell (where the site was the same) by 0.01 eV (0.6%), and more held layers by 0.07 eV (3.3%), where the percentages are of those energies' mean size.", "method": "Plane-wave PAW DFT in our DFT code. rev-vdW-DF2 made the structures and vibrations, from starts that learned potentials proposed, and r²SCAN+rVV10, optB88-vdW and RPBE are single points on those structures. optB88-vdW is close kin to rev-vdW-DF2, so their agreement shows little. RPBE has no dispersion, so it binds large fragments too weakly, to the slab and to each other. A star marks what is adsorbed. Energies are electronic, with no zero-point energy unless they say so. PET-MAD ran with D3 dispersion. The slab is Ru64, with its lowest 32 atoms held, in a cell of 1.02 nm² by 25 Å, with a dipole correction. Its k-mesh is 2×2 shifted for structures and 3×3 shifted for energies, which are extrapolated from a Gaussian smearing of 0.2 eV. Each energy had a search for lower electronic states. rev-vdW-DF2's also tested for a magnet, and the other methods have spin only where it found one. In a bond or a structure the slab's atoms are marked (s) and the layer's (l), and z is from the slab's highest atom under the layer alone. Atoms count as bonded within 1.22 times the sum of their covalent radii plus 0.1 Å, and hollows of different stacking aren't told apart. Wavenumbers are with the slab held still, so by the reduced mass the stretch of a bond to one of its atoms is too low, by up to about half where that atom is much the lighter. The layer is held still too, so the stretch of a heavy atom's bond to one of its light atoms can be several times too low. The layer's copies are spectators, and whatever the equation names is added to them. Every structure has that same count, which stay whole on the slab but are arranged anew, and its energy is taken against the layer alone, as its own search arranged it, which needn't be the lowest way. What is added can squeeze the spectators into the rest of a small cell, which can cost more than on a wide face at this coverage. Only a metal atom that is added, bare or in a complex, may bond to spectators, and not if one of its ligands is their like. Any other bond to one counts as another species, and so as another step. Whether such a layer would form, or last at a process's temperature, isn't tested here. Each reactant and product is at its lowest found, in a cell of its own with the whole layer.", "the_layer_alone_in_rev-vdW-DF2": {"copies_by_their_bonds": {"O to 3 Ru": 12}}, "search": "The learned potential PET-MAD began 18 scans and 40 guesses with the bonds half made, tried tops in 64 further arrangements of the spectators, and refined the lowest. DFT tried 2 of its lowest paths, and a lower one may exist. Moves between sites, of the spectators too, are taken to be faster than the step.", "known_errors": ["Against 15 barriers of small molecules on Ru, Rh, Ir and NiAl, derived from measurements (three are those of functionals that match molecular beams, one of them RPBE), the mean absolute error was 0.41 eV (46% of the mean size) in rev-vdW-DF2, 0.50 (55%) in r²SCAN+rVV10, 0.35 (39%) in optB88-vdW and 0.16 (18%) in RPBE. On average rev-vdW-DF2 put the 7 from the gas 0.56 eV (77%) too low, the 5 splittings on the surface 0.29 eV (31%) too low and the 3 recombinations 0.28 eV (22%) too high. In rev-vdW-DF2, 29 differences between them of over 0.2 eV (0.87 on average) were 58% off, and 86% had the right sign. So rev-vdW-DF2 missed our pass mark (0.2 eV and 25%, with differences under 50% off and 85% right in sign). RPBE met it. Trends between faces are barely tested. No measured case had a halogen, a precursor or a large ligand, or was on Mo or a silicide.", "That check is of clean faces. Among spectators only two values were checked, water's binding among O on Ru and CO's barrier to burning among O on Rh (with 0.44 of a layer, against the measured 0.5), and the mean absolute error was 0.18 eV (20% of the mean size) in rev-vdW-DF2, 0.33 (37%) in r²SCAN+rVV10, 0.18 (21%) in optB88-vdW and 0.27 (30%) in RPBE. These are too few for a pass.", "A lower arrangement may exist. A fragment that is no step's reactant has seldom had such a start.", "Of 161 random states and tops on covered faces, a search twice as long from another seed found one lower by over 0.1 eV for 29 (18%), by 1.12 eV at most, and only a higher one for 25. It found one for 1 of the 2 that had none.", "In 14 random cases with no spin in the narrower cells, VASP's r²SCAN+rVV10 gave the saddles' heights over their two ends within 0.008 eV of this program's on average (1.0% of their mean size), and 0.04 eV at worst."], "outcome": "The top is a saddle that was converged on DFT's forces, with a negative curvature along its mode. DFT relaxations from its two sides gave the structures before and after it. Those could stop at 0.05 eV/Å, so either may be a shelf and no true minimum.", "top_above_the_reactants_eV": {"covered": {"rev-vdW-DF2": 0.65, "r²SCAN+rVV10": 0.64, "optB88-vdW": 0.64, "RPBE": 0.83, "range": "0.19 eV, 28% of their mean size (0.01 eV without RPBE)"}, "clean": {"r²SCAN+rVV10": 0.54, "optB88-vdW": 0.44, "RPBE": 0.45}}, "top_above_the_products_eV": {"covered": {"rev-vdW-DF2": 0.76, "r²SCAN+rVV10": 0.83, "optB88-vdW": 0.78, "RPBE": 0.75, "range": "0.08 eV, 10% of their mean size (0.07 eV without RPBE)"}, "clean": {"r²SCAN+rVV10": 0.96, "optB88-vdW": 0.81, "RPBE": 0.64}}, "reaction_energy_eV": {"covered": {"rev-vdW-DF2": -0.11, "r²SCAN+rVV10": -0.19, "optB88-vdW": -0.14, "RPBE": 0.08, "range": "0.27 eV, 208% of their mean size (0.08 eV without RPBE)", "signs": "differ, but only by RPBE's"}, "clean": {"rev-vdW-DF2": -0.34, "r²SCAN+rVV10": -0.42, "optB88-vdW": -0.36, "RPBE": -0.19}}, "rise_of_the_top_from_the_clean_face_eV": {"r²SCAN+rVV10": 1.49, "optB88-vdW": 1.58, "RPBE": 1.87, "signs": "agree"}, "rates": {"about": "By transition-state theory, at kT/h over the highest in free energy of the top and the two sides, with no tunnelling, diffusion or count of equivalent paths. Where two fragments meet, a constant is per site, and is to be multiplied by both coverages. The adsorbate's atoms vibrate harmonically on a rigid slab, with imaginary modes and those under 50 cm⁻¹ raised to that, which understates the entropy of what is loosely bound. They leave out the layer's own vibrations and the entropy of its arrangements.", "°C": [200, 300, 400], "forward": {"rev-vdW-DF2_zero_point_change_to_the_top_eV": -0.12, "rev-vdW-DF2_prefactor_over_the_top_at_300_°C_per_s": "1.0e+12", "log10_rate_constant_per_s": {"rev-vdW-DF2": [6.4, 7.4, 8.1], "r²SCAN+rVV10": [6.5, 7.5, 8.2], "optB88-vdW": [6.5, 7.4, 8.1], "RPBE": [4.5, 5.8, 6.7], "range": [2.0, 1.7, 1.5], "range_without_RPBE": [0.1, 0.1, 0.1]}}, "backward": {"rev-vdW-DF2_zero_point_change_to_the_top_eV": -0.13, "rev-vdW-DF2_prefactor_over_the_top_at_300_°C_per_s": "1.2e+13", "log10_rate_constant_per_s": {"rev-vdW-DF2": [6.3, 7.5, 8.4], "r²SCAN+rVV10": [5.6, 6.9, 7.8], "optB88-vdW": [6.0, 7.3, 8.2], "RPBE": [6.4, 7.6, 8.4], "range": [0.8, 0.7, 0.6], "range_without_RPBE": [0.7, 0.6, 0.6]}}}, "in_rev-vdW-DF2": {"apart": {"HCOOH*": "O to 1 Ru", "O*": "O to 3 Ru", "OH*": "O to 2 Ru", "HCOO*": "O to 1 Ru (×2)"}, "along_the_path": {"before": {"eV_against_the_top_on_the_structures_mesh": -0.52, "parting_O4–H5_Å": 0.99, "forming_H5–O6_Å": 2.08, "bonded": "O to 1 Ru; O to 3 Ru"}, "top": {"eV_against_the_top_on_the_structures_mesh": 0.0, "parting_O4–H5_Å": 1.32, "forming_H5–O6_Å": 1.13, "bonded": "O to 1 Ru; O to 2 Ru"}, "after": {"eV_against_the_top_on_the_structures_mesh": -0.02, "parting_O4–H5_Å": 1.53, "forming_H5–O6_Å": 1.04, "bonded": "O to 1 Ru; O to 2 Ru"}}, "at_the_top": {"bonds_to_the_slab_Å": {"O1–Ru(s)": [2.07], "O6–Ru(s)": [2.01, 2.04]}, "own_bonds_Å": {"O1–C2": 1.28, "C2–H3": 1.11, "C2–O4": 1.25, "H5–O6": 1.13}, "bader_charge_e": -0.84, "bader_charges_e": {"O1": -1.11, "C2": 1.6, "H3": 0.09, "O4": -1.14, "H5": 0.63, "O6": -0.92}, "work_function_eV": {"the_layer_alone": 6.48, "with_it": 6.2}, "wavenumbers_cm-1": "354i 83 135 165 185 257 326 410 558 653 696 977 1162 1279 1336 1385 1669 2932", "to_the_nearest_spectators_Å": ["O6–O(l) 2.53", "O6–O(l) 2.60", "O6–O(l) 2.88"], "structure_Å": "O1 0.00 0.00 1.99; C2 0.02 -0.78 3.00; H3 0.21 -0.25 3.95; O4 -0.14 -2.02 3.08; H5 -0.60 -2.90 2.22; O6 -1.13 -3.58 1.47; Ru(s) -0.01 -0.01 -0.08; Ru(s) -0.05 -4.60 0.07; Ru(s) -1.34 -2.32 -0.08; O(l) 1.37 -3.82 1.19; O(l) -2.61 -1.46 1.16; O(l) -0.02 -6.22 1.22"}}, "run_times": ["a search for a fragment's layers with the learned potential PET-MAD (82 atoms): 707 s on 16 vCPUs (AMD EPYC).", "anneals by molecular dynamics, and relaxations with a learned potential, and not DFT (76 atoms): 113 s on one shared H100.", "relaxations with a learned potential, and not DFT (76 atoms): 1 s on one shared H100.", "rev-vdW-DF2 relaxation of a slab in our DFT code, 4 runs (76 atoms): 34 to 38 s each on 16 vCPUs (AMD EPYC).", "rev-vdW-DF2 single point on a slab in our DFT code, with a search for lower electronic states, 4 runs (76 to 82 atoms): 18 to 440 s each on 16 vCPUs (AMD EPYC, Intel Xeon).", "a search for a fragment's poses with the learned potential PET-MAD (69 atoms): 489 s on 16 vCPUs (AMD EPYC).", "a search for a step's saddles with the learned potential PET-MAD, 2 runs (70 to 82 atoms): 1,297 to 2,305 s each on 16 vCPUs (AMD EPYC, Intel Xeon).", "a search for a fragment's poses among spectators with the learned potential PET-MAD (81 atoms): 349 s on 16 vCPUs (Intel Xeon).", "rev-vdW-DF2 search for a saddle and its ends in our DFT code, with the learned potential PET-MAD choosing the steps (82 atoms): 1,724 s on 16 vCPUs (Intel Xeon).", "r²SCAN+rVV10 single point on a slab in our DFT code, with a search for lower electronic states, 2 runs (76 to 82 atoms): 155 to 466 s each on 16 vCPUs (AMD EPYC, Intel Xeon).", "optB88-vdW single point on a slab in our DFT code, with a search for lower electronic states, 2 runs (76 to 82 atoms): 57 to 68 s each on 16 vCPUs (AMD EPYC).", "RPBE single point on a slab in our DFT code, with a search for lower electronic states, 2 runs (76 to 82 atoms): 37 to 51 s each on 16 vCPUs (AMD EPYC).", "rev-vdW-DF2 force constants of an adsorbate by finite differences in our DFT code (82 atoms): 2,428 s on 16 vCPUs (Intel Xeon)."]}